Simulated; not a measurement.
{"conductor": "TaN (WC type)", "boundary": "(40-43) twin boundary", "disorientation_deg": 67, "series": ["The resistance of grain boundaries in TaN (WC type): twins by 180° on planes through [1-210]", "The resistance of grain boundaries in TaN (WC type): twins by 180° about the boundary's normal", "The resistance of the (40-43) twin boundary in WC type conductors"], "method": "Landauer transmission at zero bias between two semi-infinite perfect crystals, from plane-wave PAW DFT in our DFT code, in r²SCAN, PBEsol and LAK (the meta-GGA of Lebeda, Aschebrock and Kümmel), all on one structure. The junction's potential comes from a slab of 258 atoms, with about 25 Å or more of each crystal, k-points that span 57 Å or more, Fermi–Dirac occupations at 300 K and no search for lower electronic states. Each crystal's potential comes from a bulk run of its own. The plane waves fade out smoothly around 510 eV in r²SCAN, 480 eV in PBEsol and 570 eV in LAK. The conductance per area, G, is averaged over the electrons' energies at 300 K, with the atoms at rest, and is summed over 1,105 inequivalent k-points in r²SCAN, which the program refined. With G₁ and G₂ the perfect crystals' ballistic conductances, the specific resistance is 1/G − (1/G₁ + 1/G₂)/2, a formula that takes the arriving electrons' directions to be randomised. 1 fΩ m² is 10⁻¹⁵ Ω m². In r²SCAN, PBEsol and LAK we left out the program's second self-consistent run, at 300 K and on refined k-points.", "structure_found_by": "The clean boundary is flat, ordered and at 0 K. 6,974 trials on interatomic potentials, ranked by the learned potential PET-MAD, proposed its forms, at the crystal's own composition. r²SCAN relaxed the best in a periodic bicrystal, whose boundaries are about 13 Å apart, and this is the lowest that ended soundly, or the simplest that ties with it. It was then set between two perfect crystals at r²SCAN's lattice, which were held at the offset of that bicrystal's grains, and r²SCAN relaxed the 19 Å between them again, in a slab with about 7 Å or more of each.", "tests": "On 15 ordered grain boundaries in 11 conductors, 25 Å of each crystal in the slab changed the resistance by at most 0.5%. Relaxing a region about 10 Å thicker around each of those boundaries changed its resistance by at most 2%. As a second code, SIESTA with TBtrans repeated 200 of our smaller ordered boundaries in PBEsol, on the same structures and by the same formula. Of those, 95 had a guest, and 183 were drawn at random. It gave no result on 2 more. Our DFT code's whole resistance differed from SIESTA's by a median 1.3%, and by at most 20%.", "lab_check": "We found no usable measurement of the resistance of a boundary or fault in such a compound. On elemental metals' clean boundaries this method missed its lab check, as in earlier studies, since real polycrystals resisted up to several times as much.", "doubts": ["Some of these results are doubtful; see the notes after them."], "results": {"r²SCAN": {"specific_resistance_fOhm_m2": 96.8, "conductance_per_fOhm_m2": 0.00781, "perfect_crystal's_ballistic_conductance_per_fOhm_m2": 0.032, "percent_of_channels_reflected": 75.6, "program's_estimate_of_the_k_sum's_error_in_the_conductance_percent": 0.9}, "PBEsol": {"specific_resistance_fOhm_m2": 70.3, "conductance_per_fOhm_m2": 0.01063, "perfect_crystal's_ballistic_conductance_per_fOhm_m2": 0.0421, "percent_of_channels_reflected": 74.7, "program's_estimate_of_the_k_sum's_error_in_the_conductance_percent": 1.0}, "LAK": {"specific_resistance_fOhm_m2": 128, "conductance_per_fOhm_m2": 0.006028, "perfect_crystal's_ballistic_conductance_per_fOhm_m2": 0.0262, "percent_of_channels_reflected": 77.0, "program's_estimate_of_the_k_sum's_error_in_the_conductance_percent": 1.0}, "PBEsol+SOC": {"no_result": "It ran out of memory."}}, "range_across_methods_as_percent_of_their_mean": 58.5, "resistivity_that_one_such_boundary_across_a_line_every_10_nm_would_add_uOhm_cm": {"r²SCAN": 968, "PBEsol": 703, "LAK": 1280}, "copper_calculated_likewise": {"boundary": "Σ5 (210)[001] symmetric tilt boundary", "specific_resistance_fOhm_m2": {"r²SCAN": 0.142, "PBEsol": 0.14, "LAK": 0.146}, "this_boundary's_over_that": {"r²SCAN": 680, "PBEsol": 500, "LAK": 880}}, "the_boundary": {"about": "In r²SCAN, for the clean boundary in the periodic bicrystal. A bond joins unlike atoms within 2.78 Å. An atom is disturbed if its neighbours lie, as a root mean square, over a tenth of the shortest bond from their places in either grain.", "lattice_constants_A": [2.937, 2.937, 2.885], "energy_J_m2": 2.746, "excess_volume_A3_per_A2": 0.54, "repeat's_area_A2": 40.6, "the_boundary's_plane_is": "no mirror or glide plane", "disturbed_atoms_per_nm2": 54.2, "net_bonds_missing_per_nm2": 24.6, "shortest_distances_A": {"bicrystal": {"N–N": 2.6, "N–Ta": 2.0, "Ta–Ta": 2.74}, "bulk": {"N–N": 2.88, "N–Ta": 2.23, "Ta–Ta": 2.88}}}, "its_electrons": {"method": "r²SCAN", "percent_reflected_at_0.15_eV_below_the_Fermi_level_at_it_and_0.15_eV_above": [71, 75, 93], "least_and_most_Bader_charge_e": {"between_the_crystals": {"Ta": [1.26, 1.96], "N": [-1.74, -1.63]}, "in_the_lower_crystal": {"N": -1.66, "Ta": 1.66}}}, "structure": {"repeat_in_the_plane_A": [[2.9365, 0.0, 0.0], [1.4683, 13.8331, 0.0]], "lower_crystal": {"fills_the_heights_below_A": 3.296, "vectors_A": [[-2.9365, 0.0, 0.0], [1.4683, -13.8331, 0.0], [-1.4683, 3.8089, 0.5303]], "atoms_A": [["Ta", 1.468, 1.629, 4.047], ["N", 1.468, 1.36, 6.257]]}, "atoms_between_A": [["Ta", 1.468, 11.651, 3.511], ["N", 2.937, 9.979, 3.604], ["Ta", 1.468, 1.638, 4.05], ["N", 1.468, 13.796, 4.133], ["Ta", 2.937, 5.441, 4.585], ["N", 1.468, 3.775, 4.675], ["Ta", 1.468, 9.239, 5.104], ["N", 2.937, 7.572, 5.203], ["Ta", 2.937, 13.06, 5.623], ["N", 1.468, 11.384, 5.711], ["Ta", 2.937, 3.052, 6.186], ["N", 1.468, 1.377, 6.257], ["Ta", 1.468, 6.838, 6.717], ["N", 2.937, 5.18, 6.811], ["Ta", 2.937, 10.633, 7.203], ["N", 1.468, 8.969, 7.324], ["Ta", 2.937, 0.65, 7.748], ["N", 2.937, 12.803, 7.798], ["Ta", 1.468, 4.451, 8.346], ["N", 2.937, 2.775, 8.409], ["Ta", 2.937, 8.248, 8.852], ["N", 1.468, 6.599, 8.942], ["Ta", 1.468, 12.062, 9.265], ["N", 2.937, 10.369, 9.427], ["N", 2.937, 0.367, 9.927], ["Ta", 1.468, 2.031, 9.918], ["Ta", 2.937, 5.833, 10.445], ["N", 1.468, 4.28, 10.522], ["Ta", 1.468, 9.638, 10.958], ["N", 2.937, 8.085, 11.024], ["N", 1.468, 11.877, 11.285], ["Ta", 2.937, 13.431, 11.396], ["Ta", 1.468, 4.867, 12.765], ["Ta", 1.468, 2.044, 12.952], ["N", 2.937, 3.39, 12.923], ["Ta", 2.937, 7.547, 13.079], ["Ta", 1.468, 11.214, 13.197], ["N", 2.937, 12.769, 13.415], ["N", 1.468, 9.127, 13.621], ["N", 2.937, 5.701, 14.105], ["Ta", 1.468, 13.613, 14.703], ["N", 1.468, 1.374, 14.889], ["Ta", 2.937, 9.736, 15.2], ["N", 1.468, 11.425, 15.372], ["Ta", 1.468, 6.029, 15.634], ["N", 2.937, 7.664, 15.876], ["Ta", 2.937, 2.246, 16.256], ["N", 1.468, 3.889, 16.374], ["Ta", 2.937, 12.187, 16.82], ["N", 2.937, 0.056, 16.892], ["Ta", 1.468, 8.38, 17.327], ["N", 2.937, 10.051, 17.427], ["Ta", 2.937, 4.608, 17.825], ["N", 1.468, 6.256, 17.913], ["Ta", 1.468, 0.79, 18.368], ["N", 2.937, 2.459, 18.436], ["Ta", 1.468, 10.792, 18.921], ["N", 2.937, 12.476, 19.009], ["Ta", 2.937, 6.987, 19.438], ["N", 1.468, 8.658, 19.535], ["Ta", 1.468, 3.19, 19.96], ["N", 2.937, 4.854, 20.048], ["Ta", 1.468, 13.212, 20.499], ["N", 1.468, 1.05, 20.581], ["Ta", 2.937, 9.395, 21.033], ["N", 1.468, 11.07, 21.122], ["Ta", 1.468, 5.589, 21.557], ["N", 2.937, 7.259, 21.65], ["Ta", 2.937, 1.784, 22.086], ["N", 1.468, 3.452, 22.173]], "upper_crystal": {"fills_the_heights_above_A": 22.399, "vectors_A": [[2.9365, 0.0, 0.0], [-1.4683, 13.8331, 0.0], [1.4683, -3.8089, 0.5303]], "atoms_A": [["Ta", 2.937, 12.205, 16.786], ["N", 2.937, 12.473, 18.996]]}}, "notes_on_the_results": {"doubts": ["Few or none of the search's random starts led straight to this form, so a lower one may well exist.", "In r²SCAN, PBEsol and LAK: a crystal has few channels. "]}, "run_times": ["r²SCAN relaxation between two leads, in our DFT code (122 atoms): 26 s on one H100.", "r²SCAN transmission in our DFT code (258 atoms): 866 s on one H100.", "PBEsol transmission in our DFT code (258 atoms): 741 s on one H100.", "LAK transmission in our DFT code (258 atoms): 759 s on one H100.", "transmission in our DFT code, with no result as it ran out of memory, 3 runs: 44 to 49 s each on one H100.", "PBEsol+SOC transmission in our DFT code, in which at least one calculation stopped for want of memory, 3 runs: 2 to 3 s each on 32 vCPUs (AMD EPYC 9755)."]}